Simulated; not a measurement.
{"formula": "Ti4CoIr", "space_group": "P4/mmm", "property": "magnetic moments under pressure", "method": {"name": "r²SCAN, from cells of slightly less and more volume with the shape and atoms relaxed, at 0 K", "program": "our DFT code", "known_error": "In our tests of r²SCAN on three strongly magnetic metals, the net moment's fall with pressure was within 12% of the measured one in two of them, but three times too small in YFe₂, and in 29 crystals whose d ln m/d ln V was 1 or more, another meta-GGA found no magnetic order in half, and typically differed by a factor of two in the rest."}, "notes": ["The values leave out spin–orbit coupling.", "The remaining notes are on the crystal's structure and ground state.", "r²SCAN puts the magnetic metals Cr, Fe and Co too low in energy beside many of their compounds, so one that has been made can seem unstable, most of all where that element is among its competing phases.", "r²SCAN can give a metal moments that are too large, or that the real one lacks, and can choose the wrong order."], "caution": "The crystal's structure or ground state is in some doubt; see the notes after the results.", "structure": {"cell": {"a": 3.033, "c": 9.688}, "sites": [["Ti", "2g", 0, 0, 0.335], ["Ti", "2h", 0.5, 0.5, 0.1526], ["Co", "1a", 0, 0, 0], ["Ir", "1d", 0.5, 0.5, 0.5]], "relaxed_in": "r²SCAN", "starting_structure": "a calculated one from the Open Quantum Materials Database"}, "values": {"log_moment_slope_with_log_volume": 2.36, "hydrostatic_bulk_modulus_GPa": 163}, "ground_state": {"method": "r²SCAN", "program": "our DFT code", "energy_above_hull_meV_per_atom": 35, "magnetic_order": "antiferromagnetic", "kind_of_order_is_decided_in_this_method": false}, "repeats": [{"of": "a calculation under pressure", "report": ["This is VASP's calculation of the response to pressure, in r²SCAN, after the crystal was relaxed again.", "Under pressure: with 2% less and more volume (steps of 0.02 in ln V), and the shape and atoms relaxed, in the same magnetic order, the pressure changes by +3.36 and −3.10 GPa, which is a bulk modulus of 161 GPa.", "The integral of the spin density's size, which is 0.34 μB per atom, changes by −4.64% when squeezed and by +4.64% when stretched, so d ln m/d ln V is 2.32.", "To allow for noise, this repeat takes a kink 1.5 times as large as a first run would. It may leave a strained cell's shape less fully relaxed."], "run_times": {"this_calculation": ["The learned potential PET-OMat, finite-difference Hessian to precondition DFT's relaxation, 5 runs (12 atoms): 8 to 11 s each on 4 vCPUs, summing to 45 s."]}}], "notes_on_the_results": {"notes": ["With 2% less and more volume (steps of 0.02 in ln V), and the shape and atoms relaxed, in the same magnetic order, the pressure changes by +3.40 and −3.12 GPa, which is a bulk modulus of 163 GPa. Each 1% of volume changes a by 0.31% and c by 0.39%.", "The integral of the spin density's size, which is 0.34 μB per atom, changes by −4.74% when squeezed and by +4.71% when stretched, so d ln m/d ln V is 2.36.", "The remaining notes are on the crystal's structure and ground state.", "The magnetic order is undecided, since the lowest states are too close to rank with confidence."]}, "run_times": {"this_property": ["Our DFT code, r²SCAN relaxation in a fixed cell, 5 runs (12 atoms, 512 k-points, spin-polarised): from 21 s (1 step) to 45 s (3 steps) on 16 vCPUs (AMD EPYC), summing to 2.7 min."]}}